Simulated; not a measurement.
{"formula": "C10H10O2S2", "space_group": "C2/c", "property": "relaxed structure and formation energy", "method": {"name": "r²SCAN+rVV10", "program": "dft", "known_error": "On molecular and organic crystals with hydrogen in our tests, none with a Hubbard U, it put 14 formation energies 0.1 eV per atom below their measured enthalpies, and made volumes 5% too small, on average. Its competing phases and elements may have used any of our builds. Put on one zero, their energies agreed within 0.13 meV per atom in nine of ten, but about one magnetic run in fifty ended in another state."}, "notes": ["A learned potential took the relaxation's first steps, and DFT finished it. No distortion of lower symmetry was looked for, except any that an order of spins or orbitals brings, so the crystal may be unstable against one.", "The hull is built from a list of measured and predicted phases of these elements, in the same method. Most of those were relaxed by a learned potential and then loosely by DFT, which in a few left the potential's cell as it was.", "The formation energy leaves out zero-point energy, which matters with so much hydrogen.", "The cohesive energy is relative to free atoms, and not to free molecules.", "An organic compound can lie far above the hull and still keep, since its bonds change only over high barriers.", "The groups are judged by their atoms' distances, and leave out bonds to metals.", "A label such as C1 counts that element's sites, in the structure's order.", "The formation energy is relative to graphite, H₂ molecules, O₂ molecules and orthorhombic S₈.", "Our list of phases has no other structure of this formula, so none was compared.", "In a crystal of molecules, the gap in r²SCAN+rVV10 was typically 35 to 45% narrower than by G₀W₀ in our tests."], "structure": {"cell": {"a": 22.068, "b": 5.265, "c": 9.002, "beta": 111.85}, "sites": [["C", "8f", 0.0325, -0.0043, 0.2417], ["C", "8f", 0.0922, 0.2376, 0.1235], ["C", "8f", 0.0992, 0.4428, 0.0283], ["C", "8f", 0.1465, 0.0845, 0.1815], ["C", "8f", 0.1587, 0.4412, 0.0147], ["H", "8f", 0.0384, 0.1813, 0.6843], ["H", "8f", 0.0608, 0.421, 0.4717], ["H", "8f", 0.0722, 0.0098, 0.359], ["H", "8f", 0.1543, 0.0852, 0.7531], ["H", "8f", 0.1774, 0.4263, 0.4505], ["O", "8f", 0.0351, 0.2081, 0.1455], ["S", "8f", 0.2061, 0.1931, 0.1178]], "relaxed_in": "r²SCAN+rVV10", "before_relaxation": {"source": "a measured one from the Crystallography Open Database", "space_group": "C2/c", "cell": {"a": 22.175, "b": 5.392, "c": 9.083, "beta": 111.36}, "sites": [["C", "8f", 0.0325, 0.0031, 0.2422], ["C", "8f", 0.0924, 0.2394, 0.1253], ["C", "8f", 0.0988, 0.4386, 0.0293], ["C", "8f", 0.1462, 0.0925, 0.1822], ["C", "8f", 0.1582, 0.4389, 0.0154], ["H", "8f", 0.0403, 0.1558, 0.691], ["H", "8f", 0.063, 0.4415, 0.4777], ["H", "8f", 0.0691, 0.0163, 0.3545], ["H", "8f", 0.1573, 0.0546, 0.7544], ["H", "8f", 0.1733, 0.4478, 0.4574], ["O", "8f", 0.0354, 0.2114, 0.1478], ["S", "8f", 0.2055, 0.1989, 0.1184]]}}, "values": {"formation_energy_eV_per_atom": -0.107, "energy_above_hull_meV_per_atom": 240, "cohesive_energy_eV_per_atom": 4.79, "band_gap_eV": 3.7, "gap_is_direct": false, "least_direct_gap_eV": 3.76, "density_g_per_cm3": 1.55, "volume_Å3_per_atom": 10.11, "magnetic_order": "none", "covalent_groups_of_non_metals_per_formula_unit": {"C10H10O2S2": 1}, "dimensions_of_bonding": 0, "is_polar": false, "nearest_neighbours_Å": {"C–H": 1.08, "C–O": 1.36, "C–S": 1.71}, "neighbours": {"C1": "2 H at 1.10 Å (109° apart), 1 O at 1.43 Å and 1 C at 1.50 Å (O–C–C 108°)", "C2": "1 O at 1.36 Å and 2 C at 1.37 and 1.42 Å", "C3": "1 H at 1.08 Å and 2 C at 1.36 and 1.42 Å (C–C–C 112°)", "C4 and C5": "1 H at 1.08 Å, 1 C at 1.36 to 1.37 Å and 1 S at 1.71 to 1.72 Å (C–C–S 110 to 112°)", "H1, H2, H3, H4 and H5": "1 C at 1.08 to 1.10 Å", "O": "2 C at 1.36 and 1.43 Å (115° apart)", "S": "2 C at 1.71 and 1.72 Å (93° apart)"}, "lowest_mixture_of_other_formulas": [{"formula": "C", "share_of_atoms": 0.354}, {"formula": "CH4", "space_group": "I-43m", "share_of_atoms": 0.312, "formation_energy_eV_per_atom": -0.258, "structure_is_from": "the Materials Project"}, {"formula": "H2O", "space_group": "R-3", "share_of_atoms": 0.25, "formation_energy_eV_per_atom": -1.067, "structure_is_from": "the Materials Project"}, {"formula": "S", "share_of_atoms": 0.083}], "energy_above_that_mixture_meV_per_atom": 240}, "measured": ["Measured at 153 K: a = 22.175 Å, b = 5.392 Å, c = 9.083 Å and β = 111.36° (Acta Crystallographica E, 2005; COD 2206730). The relaxed volume is 4.0% smaller. In the measured cell, the relaxed fractional coordinates put every atom but H within 0.05 Å of its measured place, and every H within 0.18 Å. A measured place of H is often rough, above all where it was found with X-rays, which hardly see H and put it too near the atom that it is bonded to.", "Measured: volume 10.54 Å³/atom (153 K, diffraction)."], "notes_on_the_results": {"notes": ["The strongest bonds, judged by their lengths, form separate C₁₀H₁₀O₂S₂ groups, and the shortest contact between those is H–O at 2.28 Å. Between atoms other than H it is O–O at 3.32 Å.", "No moments survive from a start with parallel spins.", "The band gap is indirect, from a point near k = (0.22, 0, 0.4) to the zone-boundary point k = (1, 0, 0). The least direct gap lies at a point near k = (0.46, 0, 0.18). Here k is in the reciprocal axes of the conventional cell."]}, "run_times": {"relaxation_and_ground_state": ["The learned potential PET-MAD, first guess at the structure, which DFT may not use (48 atoms): 19 s on 4 vCPUs (Intel Xeon).", "r²SCAN+rVV10 single point (48 atoms, 20 k-points, spin-polarised): 11 s on 16 vCPUs (AMD EPYC).", "r²SCAN+rVV10 relaxation, 2 runs (48 atoms): 13 s (80 k-points, 2 steps) and 25 s (20 k-points, 16 steps) on 16 vCPUs (AMD EPYC).", "r²SCAN+rVV10 single point with band energies, 3 runs (48 atoms, 24 k-points): from 8 s (bands at 22 k-points) to 15 s (bands at 75 k-points) on 16 vCPUs (AMD EPYC), summing to 32 s.", "Together these used 23 vCPU-minutes."]}}